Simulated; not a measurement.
{"formula": "Li2CdGeS4", "space_group": "Pmn2_1", "property": "relaxed structure and ground state", "method": {"name": "HSEsol", "program": "dft", "in_general": "The crystal is relaxed with density functional theory in a plane-wave PAW code, using HSEsol, a hybrid of PBEsol with a quarter of exact exchange at short range, with spin. DFT starts from a learned potential's guess (PET-MAD or PET-OMat) where that lies near the starting structure, and from the starting structure too where the guess goes far. A few collinear magnetic orders are tried wherever a moment survives, and the relaxation keeps the starting symmetry unless such an order lowers it. All this is at 0 K, for perfectly ordered crystals, without zero-point energy, spin–orbit coupling, a Hubbard U or long-range dispersion forces. Here r²SCAN relaxes each crystal first and searches its magnetic orders. HSEsol then relaxes it again on a coarser k-mesh, and its energy is corrected to the usual mesh by the change that r²SCAN shows between the two. In HSE06, where we tested it, that leaves an error of about 2 meV per atom in an insulator, and up to 20 in a metal. Where both functionals give a crystal no moments and a gap of over 0.15 eV, and r²SCAN shows that the coarser mesh displaces its structure, that is corrected in the same way.", "caveats": ["HSEsol keeps HSE06's screening length, which HSE06's authors chose partly by its agreement with 13 solids' measured band gaps, and this crystal may have been among them."]}, "structure": {"cell": {"a": 7.687, "b": 6.808, "c": 6.344}, "sites": [["Li", "4b", 0.2457, 0.17, 0], ["Cd", "2a", 0, 0.3522, 0.4986], ["Ge", "2a", 0, 0.6736, 1.001], ["S", "2a", 0, 0.365, 0.897], ["S", "2a", 0, 0.6922, 0.3482], ["S", "4b", 0.23, 0.8321, 0.8797]], "relaxed_in": "HSEsol", "starting_structure": "a measured one from the Crystallography Open Database", "before_relaxation": {"space_group": "Pmn2_1", "cell": {"a": 7.737, "b": 6.85, "c": 6.369}, "sites": [["Li", "4b", 0.2454, 0.1689, 0], ["Cd", "2a", 0, 0.3525, 0.4947], ["Ge", "2a", 0, 0.6739, 0.9981], ["S", "2a", 0, 0.3659, 0.8947], ["S", "2a", 0, 0.6928, 0.3441], ["S", "4b", 0.2293, 0.8313, 0.8768]]}}, "values": {"volume_Å3_per_atom": 20.75, "density_g_per_cm3": 3.27, "formation_energy_eV_per_atom": -0.97, "band_gap_eV": 3.45, "least_direct_gap_eV": 3.45, "magnetic_order": "none"}, "measured": ["Measured at an unlisted temperature: a = 7.737 Å, b = 6.850 Å and c = 6.369 Å (Lekse et al., Inorganic Chemistry, 2009; COD 4302973). The relaxed volume is 1.6% smaller. In the measured cell, the relaxed fractional coordinates put every atom within 0.02 Å of its measured place."], "notes_on_the_results": {"notes": ["Relaxed Li₂CdGeS₄: space group Pmn2_1, 16 atoms in the primitive cell, 20.75 Å³ per atom, 3.27 g/cm³", "Neighbours: Li has 4 S at 2.37 to 2.43 Å [LiS₄ tetrahedron, angles 107 to 114°]. Cd has 4 S (1 at 2.50, 1 at 2.53 and 2 at 2.54 Å) [CdS₄ tetrahedron]. Ge has 4 S (1 at 2.20 and 3 at 2.21 Å) [GeS₄ tetrahedron]. S1 has 1 Ge at 2.20 Å, 2 Li at 2.40 Å and 1 Cd at 2.53 Å. S2 has 1 Ge at 2.21 Å, 2 Li at 2.37 Å and 1 Cd at 2.50 Å. S3 has 1 Ge at 2.21 Å, 2 Li at 2.42 and 2.43 Å and 1 Cd at 2.54 Å. The shortest Li–Li distance is 3.78 Å, Li–Cd 3.80 Å, Cd–Ge 3.84 Å and Li–Ge 3.87 Å.", "Formation energy: −0.970 eV per atom, from bcc Li (space group Im-3m), hcp Cd (space group P6_3/mmc), Ge (space group Fd-3m) and orthorhombic S₈ (space group Fddd).", "Magnetism: no moments.", "r²SCAN had relaxed the crystal to 21.33 Å³ per atom.", "Band gap (HSEsol): 3.45 eV, direct, at Γ. On this structure r²SCAN's gap is 2.95 eV, and direct."]}, "run_times": {"this_calculation": ["r²SCAN single point, 4 runs (16 atoms): from 14 s (3×3×3 k-mesh) to 45 s (120 k-points) on 4 vCPUs (Intel Xeon), summing to 2.3 min.", "r²SCAN relaxation (16 atoms, 36 k-points, 4 steps): 32 s on 4 vCPUs (Intel Xeon).", "HSEsol relaxation (16 atoms, 3×3×3 k-mesh, 4 steps): 5.8 min on 16 vCPUs (Intel Xeon).", "r²SCAN single point with band energies (16 atoms, 36 k-points, bands at 55 k-points): 7 s on 16 vCPUs (AMD EPYC).", "r²SCAN single point with band energies (16 atoms, 36 k-points, bands at 4 k-points): 18 s on 4 vCPUs (Intel Xeon).", "HSEsol single point with band energies (16 atoms, 36 k-points, bands at 3 k-points): 2.0 min on 16 vCPUs (Intel Xeon).", "Together these used 2.3 vCPU-hours."]}}